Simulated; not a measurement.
{"formula": "CaAgScSe3", "space_group": "Cmcm", "property": "Bader charges", "method": {"name": "r²SCAN, with Bader's analysis of the density", "program": "our DFT code", "known_error": "In our tests on over 100 crystals, our DFT code's and VASP's mean charges of an element differed by 0.01 e in the median, and by about 0.3 e at most, in perchlorates, where our DFT code's match a calculation with all the electrons."}, "notes": ["A Bader charge is not an oxidation state: in a salt it's usually smaller, and in an alloy it also counts how the atoms share the space.", "Our own script averages the atoms' charges, and gives any maximum of the density on a bond between two like atoms of a non-metal or metalloid to those atoms.", "The remaining notes are on the crystal's structure and ground state.", "r²SCAN puts Cu's and Ag's filled d levels too high, so such a compound's gap is typically 0.6 to 1.1 eV too narrow, and can close."], "values": {"mean_charges_e": {"Ag": 0.1, "Ca": 1.53, "Sc": 1.81, "Se": -1.15}, "mean_basin_volumes_Å3": {"Ag": 19.3, "Ca": 14.5, "Sc": 11.3, "Se": 30.9}}, "structure": {"cell": {"a": 3.975, "b": 13.295, "c": 10.426}, "sites": [["Ag", "4c", 0, 0.4731, 0.25], ["Ca", "4c", 0, 0.7611, 0.25], ["Sc", "4a", 0, 0, 0], ["Se", "4c", 0, 0.0984, 0.25], ["Se", "8f", 0, 0.3609, 0.0511]], "relaxed_in": "r²SCAN", "starting_structure": "a calculated one from the Open Quantum Materials Database"}, "ground_state": {"method": "r²SCAN", "program": "our DFT code", "energy_above_hull_meV_per_atom": 99, "magnetic_order": "none"}, "run_times": {"this_property": ["Our DFT code, r²SCAN single point with Bader charges (12 atoms, 180 k-points): 25 s on 4 vCPUs (AMD EPYC)."]}}